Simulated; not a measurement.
{"formula": "CuZrNS", "space_group": "R-3m", "property": "effective masses", "method": {"name": "r²SCAN without spin–orbit coupling or phonons, as the bare bands' conductivity masses, averaged over each edge's carriers at 300 K", "program": "The DFT code and BoltzTraP2 26.3.1"}, "notes": ["A carrier's mass is the harmonic mean over directions.", "The distance to the next band is the least at one k-point, among the states within 0.1 eV of the edge.", "Spin–orbit coupling splits a degenerate valence top, and can make the holes' density-of-states mass lighter.", "Coordinates of k are in the reciprocal axes of the conventional cell.", "The remaining notes are on the crystal's structure and ground state.", "r²SCAN puts Cu's and Ag's filled d levels too high, so such a compound's gap is typically 0.6 to 1.1 eV too narrow, and can close."], "caution": "Some of these results are doubtful; see the notes after them.", "values": {"electron_mass_mₑ": 0.82, "electron_masses_by_direction_mₑ": {"in the ab plane": 0.56, "along c": 9.2}, "electron_density_of_states_mass_mₑ": 2.8, "effective_density_of_conduction_states_at_300_K_per_cm3": 1.2e+20, "conduction_bottom_at": "near k = (0.32, 0.33, 0.07)", "distance_to_the_next_conduction_band_eV": 1.02, "hole_mass_mₑ": 1.2, "hole_masses_by_direction_mₑ": {"in the ab plane": 0.93, "along c": 3.2}, "hole_density_of_states_mass_mₑ": 2.2, "effective_density_of_valence_states_at_300_K_per_cm3": 8.1e+19, "valence_top_at": "zone-boundary point k = (0, 0, 1.5)", "distance_to_the_next_valence_band_eV": 0.0}, "structure": {"cell": {"a": 3.666, "c": 29.365}, "sites": [["Cu", "6c", 0, 0, 0.1913], ["Zr", "6c", 0, 0, 0.3773], ["N", "6c", 0, 0, 0.304], ["S", "6c", 0, 0, 0.1091]], "relaxed_in": "r²SCAN", "starting_structure": "a calculated one from the Alexandria database"}, "ground_state": {"method": "r²SCAN", "program": "dft", "energy_above_hull_meV_per_atom": 43, "magnetic_order": "none"}, "notes_on_the_results": {"notes": ["Two bands meet at the valence top, to within 5 meV.", "The gap of these bands, 0.77 eV, is well under HSE06's with spin–orbit coupling, 1.43, so their edges may be other states than the real ones, or have other shapes."], "on_the_method": {"known_error": "These bands' gap is far from HSE06's, which our tests don't cover, and a light band's mass can then be off by a factor of two or more."}}, "run_times": {"this_property": ["r²SCAN single point with band energies, 3 runs (8 atoms, 242 k-points): from 7 s (bands at 1 k-point) to 15 s (bands at 214 k-points) on 4 vCPUs (AMD EPYC), summing to 36 s.", "r²SCAN single point with band energies, 3 runs (8 atoms, 242 k-points): from 8 s (bands at 259 k-points) to 11 s (bands at 320 k-points) on 16 vCPUs (AMD EPYC), summing to 27 s.", "BoltzTraP2, band interpolation and Boltzmann transport (8 atoms, 6 bands, 499 irreducible k-points): 12 s on 4 vCPUs (AMD EPYC).", "Together these used 10 vCPU-minutes."]}}